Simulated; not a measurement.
{"formula": "Rb2LaNpO6", "space_group": "Fm-3m", "property": "Mössbauer parameters", "of": {"nucleus": "237Np"}, "method": {"name": "r²SCAN", "program": "dft", "known_error": "In our tests its isomer shifts missed 6 measured ones by 6 mm/s on average, of a range of 92."}, "notes": ["The parameters are for atoms at rest. They are calculated with harder PAW data than usual. Velocities are for the γ ray of 59.54 keV.", "The isomer shift is against NpAl₂, from the density at the nucleus by a straight line that is fitted to the measured shifts of 6 sites. So few sites, of which only one is in a metal, make the known error itself unsure. The one of Np(VI) was missed by 16 mm/s when it was left out of the fit.", "The values leave out spin–orbit coupling.", "The remaining notes are on the crystal's structure and ground state.", "Where empty 5f levels set the gap, that in r²SCAN can be far narrower than a hybrid functional's, and we haven't tested it against measurement.", "With spin–orbit coupling a gap in r²SCAN is usually too narrow, so it needn't be nearer the real one than the gap without."], "structure": {"cell": {"a": 8.846}, "sites": [["Rb", "8c", 0.25, 0.25, 0.25], ["La", "4a", 0, 0, 0], ["Np", "4b", 0.5, 0.5, 0.5], ["O", "24e", 0.2717, 0, 0]], "relaxed_in": "r²SCAN", "starting_structure": "a calculated one from the Alexandria database"}, "values": {"sites": {"Np": {"isomer_shift_mm_per_s": -83, "quadrupole_coupling_mm_per_s": 0}}}, "ground_state": {"method": "r²SCAN", "program": "dft", "energy_above_hull_meV_per_atom": 14, "magnetic_order": "none"}, "run_times": {"this_property": ["r²SCAN single point with electric field gradients (10 atoms, 6×6×6 k-mesh, 800 eV cutoff): 18 s on 4 vCPUs (Intel Xeon)."]}}